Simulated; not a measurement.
{"material": "Si₀.₅Ge₀.₅/Si₀.₈₇₅Sn₀.₁₂₅ on Si₀.₁₂₅Ge₀.₈₇₅(001)", "family": "junctions of silicon, germanium and tin", "design": {"substrate": "Si0.125Ge0.875", "face": "001", "first": "Si0.5Ge0.5", "second": "Si0.875Sn0.125"}, "junction": "Si₀.₅Ge₀.₅/Si₀.₈₇₅Sn₀.₁₂₅ on Si₀.₁₂₅Ge₀.₈₇₅(001)", "substrate": "Si0.125Ge0.875", "face": "001", "method": "VASP. Each layer is strained to the substrate's lattice and relaxed in r²SCAN+rVV10. Its band edges are HSE06's, plus the shift that spin–orbit coupling gives the valence edge in r²SCAN. A superlattice of the two, relaxed in r²SCAN, lines them up. An alloy's conduction edge is the centre of its lowest unfolded valley. Its valence edge comes from the centre of its cell's three top levels, split again by the standard three-band formula, with its parents' calculated splitting under this strain and the cell's own strength of spin–orbit coupling.", "check_against_measurements": {"summary": "Against 19 measured junctions on (001), the barrier for holes missed by 0.10 eV on average, which passed narrowly. Most were measured by only one laboratory each, 17 have pure silicon as one side, and only three differ in tin, by up to 10%. The four barriers for electrons all join silicon to alloys with at most 35% germanium, so those in germanium-rich or tin alloys are unchecked, as are junctions of germanium with its tin alloys, the (110) face and the gaps.", "properties": {"barrier for holes": {"bar": "met", "least_change_taken_as_resolved": "0.2 eV"}, "barrier for electrons": {"bar": "missed, with only four measured junctions against the six needed, though those were 0.05 eV off on average", "least_change_taken_as_resolved": "0.2 eV"}}}, "limits": "The atoms are at rest and the interfaces abrupt. Each layer is taken as coherent and uniform, whether or not it could be grown so. This method's gaps are mostly too small, by up to about 0.3 eV in cubic III–V compounds, 0.5 in cubic II–VI ones and 0.9 in ZnO, so it can close a narrow gap that is really open. Against the centre of the top levels in cells of 256 atoms, in r²SCAN without spin–orbit coupling, an alloy's valence edge was mostly within 0.04 eV, but up to 0.12 too low in alloys of very unlike anions, whose highest, partly localised level lay up to 0.18 above it. The small cell also mixes the valleys, so the conduction edge can lie 0.3 eV above the cell's lowest level, and is then uncertain by about 0.1.", "definition": "A barrier is the step in energy that a carrier meets in passing from the first layer into the second, as the mean of the superlattice's two interfaces. For electrons it is the second layer's conduction edge less the first's, and for holes the first layer's valence edge less the second's.", "barriers_eV": {"HSE06": {"electrons": -0.154, "holes": 0.122}, "HSE06 with spin–orbit coupling": {"electrons": -0.154, "holes": 0.109}}, "alignment_as_calculated": "of type II, with electrons in the second layer and holes in the first, whose edges lie 0.59 eV apart, though its smaller barrier is near enough to zero for the method's error to change the type", "first_layer": {"material": "Si0.5Ge0.5", "cell": "one special quasirandom structure of 32 atoms", "unstrained_a_by_Vegards_law_A": 5.541, "mean_strain_in_plane_percent": 1.48, "strain_along_growth_axis_percent": -1.33, "mean_tensile_stress_in_plane_GPa": 2.6, "mean_bond_lengths_A": {"Ge–Ge": 2.454, "Si–Ge": 2.412, "Si–Si": 2.373}, "band_gap_eV": {"HSE06": 0.771, "HSE06 with spin–orbit coupling": 0.747}, "HSE06_valleys_above_conduction_edge_eV": {"Δ": [0.29, 0.29, 0.0], "X": [0.42, 0.42, 0.15], "L": [0.49, 0.49, 0.49, 0.49], "Γ": [1.41]}, "splitting_of_top_two_valence_bands_from_its_parents_under_this_strain_eV": 0.158, "small_cells_own_highest_level_above_the_valence_edge_eV": -0.005, "structure_before_relaxing": {"cell_A": [[7.952, 0.0, 0.0], [0.0, 7.952, 0.0], [0.0, 0.0, 10.93]], "symbols": ["Ge", "Si", "Ge", "Ge", "Ge", "Ge", "Si", "Ge", "Si", "Si", "Si", "Ge", "Si", "Ge", "Ge", "Ge", "Ge", "Si", "Si", "Si", "Ge", "Ge", "Ge", "Si", "Si", "Si", "Ge", "Si", "Si", "Ge", "Si", "Si"], "positions_A": [[0.0, 0.0, 0.683], [1.988, 0.0, 2.049], [1.988, 1.988, 3.416], [0.0, 1.988, 4.782], [0.0, 0.0, 6.148], [1.988, 0.0, 7.514], [1.988, 1.988, 8.881], [0.0, 1.988, 10.247], [0.0, 3.976, 0.683], [1.988, 3.976, 2.049], [1.988, 5.964, 3.416], [0.0, 5.964, 4.782], [0.0, 3.976, 6.148], [1.988, 3.976, 7.514], [1.988, 5.964, 8.881], [0.0, 5.964, 10.247], [3.976, 0.0, 0.683], [5.964, 0.0, 2.049], [5.964, 1.988, 3.416], [3.976, 1.988, 4.782], [3.976, 0.0, 6.148], [5.964, 0.0, 7.514], [5.964, 1.988, 8.881], [3.976, 1.988, 10.247], [3.976, 3.976, 0.683], [5.964, 3.976, 2.049], [5.964, 5.964, 3.416], [3.976, 5.964, 4.782], [3.976, 3.976, 6.148], [5.964, 3.976, 7.514], [5.964, 5.964, 8.881], [3.976, 5.964, 10.247]]}, "structure_after_relaxing": {"cell_A": [[7.952, 0.0, 0.0], [0.0, 7.952, 0.0], [0.0, 0.0, 10.934]], "symbols": ["Ge", "Si", "Ge", "Ge", "Ge", "Ge", "Si", "Ge", "Si", "Si", "Si", "Ge", "Si", "Ge", "Ge", "Ge", "Ge", "Si", "Si", "Si", "Ge", "Ge", "Ge", "Si", "Si", "Si", "Ge", "Si", "Si", "Ge", "Si", "Si"], "positions_A": [[-0.0, 0.0, 0.742], [2.005, -0.028, 2.078], [2.018, 2.004, 3.39], [-0.031, 2.019, 4.763], [0.0, -0.0, 6.155], [2.006, 0.031, 7.547], [2.019, 2.005, 8.91], [0.031, 2.018, 10.274], [-0.0, 3.976, 0.735], [2.002, 4.005, 2.023], [2.019, 5.949, 3.391], [0.031, 5.933, 4.763], [0.0, 3.976, 6.151], [2.004, 3.945, 7.487], [2.018, 5.947, 8.91], [-0.031, 5.934, 10.274], [3.976, -0.0, 0.682], [5.947, 0.028, 2.078], [5.933, 2.003, 3.391], [4.004, 2.019, 4.76], [3.976, 0.0, 6.094], [5.946, -0.031, 7.547], [5.934, 2.005, 8.91], [3.948, 2.018, 10.272], [3.976, 3.976, 0.681], [5.95, 3.947, 2.023], [5.934, 5.949, 3.39], [3.948, 5.933, 4.76], [3.976, 3.976, 6.096], [5.949, 4.007, 7.487], [5.933, 5.947, 8.91], [4.005, 5.934, 10.272]]}}, "second_layer": {"material": "Si0.875Sn0.125", "cell": "one special quasirandom structure of 32 atoms", "unstrained_a_by_Vegards_law_A": 5.569, "mean_strain_in_plane_percent": 0.97, "strain_along_growth_axis_percent": -0.87, "mean_tensile_stress_in_plane_GPa": 1.6, "mean_bond_lengths_A": {"Si–Si": 2.383, "Si–Sn": 2.545, "Sn–Sn": 2.7}, "band_gap_eV": {"HSE06": 0.739, "HSE06 with spin–orbit coupling": 0.703}, "HSE06_valleys_above_conduction_edge_eV": {"Δ": [0.23, 0.22, 0.0], "X": [0.28, 0.31, 0.08], "L": [0.85, 0.83, 0.85, 0.84], "Γ": [1.87]}, "splitting_of_top_two_valence_bands_from_its_parents_under_this_strain_eV": 0.095, "small_cells_own_highest_level_above_the_valence_edge_eV": -0.007, "structure_before_relaxing": {"cell_A": [[7.952, 0.0, 0.0], [0.0, 7.952, 0.0], [0.0, 0.0, 11.037]], "symbols": ["Si", "Si", "Si", "Si", "Si", "Si", "Si", "Si", "Si", "Si", "Si", "Si", "Si", "Si", "Si", "Si", "Si", "Si", "Si", "Sn", "Si", "Sn", "Si", "Sn", "Si", "Si", "Si", "Si", "Si", "Si", "Sn", "Si"], "positions_A": [[0.0, 0.0, 0.69], [1.988, 0.0, 2.07], [1.988, 1.988, 3.449], [0.0, 1.988, 4.829], [0.0, 0.0, 6.209], [1.988, 0.0, 7.588], [1.988, 1.988, 8.968], [0.0, 1.988, 10.348], [0.0, 3.976, 0.69], [1.988, 3.976, 2.07], [1.988, 5.964, 3.449], [0.0, 5.964, 4.829], [0.0, 3.976, 6.209], [1.988, 3.976, 7.588], [1.988, 5.964, 8.968], [0.0, 5.964, 10.348], [3.976, 0.0, 0.69], [5.964, 0.0, 2.07], [5.964, 1.988, 3.449], [3.976, 1.988, 4.829], [3.976, 0.0, 6.209], [5.964, 0.0, 7.588], [5.964, 1.988, 8.968], [3.976, 1.988, 10.348], [3.976, 3.976, 0.69], [5.964, 3.976, 2.07], [5.964, 5.964, 3.449], [3.976, 5.964, 4.829], [3.976, 3.976, 6.209], [5.964, 3.976, 7.588], [5.964, 5.964, 8.968], [3.976, 5.964, 10.348]]}, "structure_after_relaxing": {"cell_A": [[7.952, 0.0, 0.0], [0.0, 7.952, 0.0], [0.0, 0.0, 11.041]], "symbols": ["Si", "Si", "Si", "Si", "Si", "Si", "Si", "Si", "Si", "Si", "Si", "Si", "Si", "Si", "Si", "Si", "Si", "Si", "Si", "Sn", "Si", "Sn", "Si", "Sn", "Si", "Si", "Si", "Si", "Si", "Si", "Sn", "Si"], "positions_A": [[0.022, 0.001, 0.691], [1.952, -0.017, 2.097], [1.873, 2.002, 3.33], [0.04, 2.002, 4.769], [0.132, -0.009, 6.055], [1.937, -0.039, 7.586], [1.877, 1.987, 8.868], [0.029, 2.016, 10.362], [0.043, 3.988, 0.714], [1.953, 3.989, 2.097], [1.966, 5.939, 3.45], [0.022, 5.946, 4.796], [0.026, 3.983, 6.152], [1.953, 4.008, 7.592], [1.957, 5.96, 9.006], [0.131, 5.956, 10.476], [3.956, -0.087, 0.816], [6.002, -0.038, 2.071], [6.081, 1.984, 3.356], [3.943, 1.998, 4.78], [3.83, -0.115, 6.188], [5.996, 0.068, 7.491], [6.09, 2.115, 8.959], [3.962, 2.008, 10.366], [3.941, 4.069, 0.841], [6.003, 4.011, 2.075], [5.987, 5.963, 3.478], [3.953, 5.935, 4.811], [3.961, 4.066, 6.283], [6.007, 3.923, 7.493], [5.968, 5.862, 9.114], [3.829, 5.952, 10.49]]}}, "superlattice_before_relaxing": {"cell_A": [[7.952, 0.0, 0.0], [0.0, 7.952, 0.0], [0.0, 0.0, 32.963]], "symbols": ["Ge", "Si", "Ge", "Ge", "Ge", "Ge", "Si", "Ge", "Si", "Si", "Si", "Ge", "Si", "Ge", "Ge", "Ge", "Ge", "Si", "Si", "Si", "Ge", "Ge", "Ge", "Si", "Si", "Si", "Ge", "Si", "Si", "Ge", "Si", "Si", "Ge", "Si", "Ge", "Ge", "Si", "Si", "Si", "Ge", "Ge", "Si", "Si", "Si", "Si", "Si", "Ge", "Si", "Si", "Si", "Si", "Si", "Si", "Si", "Si", "Si", "Si", "Si", "Si", "Si", "Si", "Si", "Si", "Si", "Si", "Si", "Si", "Sn", "Si", "Sn", "Si", "Sn", "Si", "Si", "Si", "Si", "Si", "Si", "Sn", "Si", "Si", "Si", "Si", "Si", "Si", "Si", "Si", "Si", "Si", "Si", "Si", "Sn", "Si", "Si", "Si", "Si"], "positions_A": [[7.952, 0.0, 0.742], [2.005, 7.924, 2.078], [2.018, 2.004, 3.39], [7.921, 2.019, 4.763], [0.0, 7.952, 6.155], [2.006, 0.031, 7.547], [2.019, 2.005, 8.91], [0.031, 2.018, 10.274], [7.952, 3.976, 0.735], [2.002, 4.005, 2.023], [2.019, 5.949, 3.391], [0.031, 5.933, 4.763], [0.0, 3.976, 6.151], [2.004, 3.945, 7.487], [2.018, 5.947, 8.91], [7.921, 5.934, 10.274], [3.976, 7.952, 0.682], [5.947, 0.028, 2.078], [5.933, 2.003, 3.391], [4.004, 2.019, 4.76], [3.976, 7.952, 6.094], [5.946, 7.922, 7.547], [5.934, 2.005, 8.91], [3.948, 2.018, 10.272], [3.976, 3.976, 0.681], [5.95, 3.947, 2.023], [5.934, 5.949, 3.39], [3.948, 5.933, 4.76], [3.976, 3.976, 6.096], [5.949, 4.007, 7.487], [5.933, 5.947, 8.91], [4.005, 5.934, 10.272], [7.952, 0.0, 11.676], [2.005, 7.924, 13.012], [2.018, 2.004, 14.324], [7.921, 2.019, 15.697], [7.952, 3.976, 11.669], [2.002, 4.005, 12.957], [2.019, 5.949, 14.325], [0.031, 5.933, 15.697], [3.976, 7.952, 11.616], [5.947, 0.028, 13.012], [5.933, 2.003, 14.325], [4.004, 2.019, 15.694], [3.976, 3.976, 11.616], [5.95, 3.947, 12.957], [5.934, 5.949, 14.325], [3.948, 5.933, 15.694], [0.022, 0.001, 17.092], [1.952, 7.936, 18.498], [1.873, 2.002, 19.731], [0.04, 2.002, 21.171], [0.132, 7.943, 22.456], [1.937, 7.913, 23.987], [1.877, 1.987, 25.269], [0.029, 2.016, 26.764], [0.043, 3.988, 17.116], [1.953, 3.989, 18.499], [1.966, 5.939, 19.852], [0.022, 5.946, 21.197], [0.026, 3.983, 22.553], [1.953, 4.008, 23.994], [1.957, 5.96, 25.407], [0.131, 5.956, 26.877], [3.956, 7.865, 17.217], [6.002, 7.915, 18.472], [6.081, 1.984, 19.757], [3.943, 1.998, 21.181], [3.83, 7.837, 22.589], [5.996, 0.068, 23.893], [6.09, 2.115, 25.36], [3.962, 2.008, 26.767], [3.941, 4.069, 17.242], [6.003, 4.011, 18.476], [5.987, 5.963, 19.879], [3.953, 5.935, 21.213], [3.961, 4.066, 22.684], [6.007, 3.923, 23.894], [5.968, 5.862, 25.515], [3.829, 5.952, 26.892], [0.022, 0.001, 28.133], [1.952, 7.936, 29.539], [1.873, 2.002, 30.772], [0.04, 2.002, 32.212], [0.043, 3.988, 28.157], [1.953, 3.989, 29.54], [1.966, 5.939, 30.893], [0.022, 5.946, 32.238], [3.956, 7.865, 28.258], [6.002, 7.915, 29.513], [6.081, 1.984, 30.798], [3.943, 1.998, 32.222], [3.941, 4.069, 28.283], [6.003, 4.011, 29.517], [5.987, 5.963, 30.92], [3.953, 5.935, 32.254]]}, "superlattice_after_relaxing": {"cell_A": [[7.952, 0.0, 0.0], [0.0, 7.952, 0.0], [0.0, 0.0, 32.963]], "symbols": ["Ge", "Si", "Ge", "Ge", "Ge", "Ge", "Si", "Ge", "Si", "Si", "Si", "Ge", "Si", "Ge", "Ge", "Ge", "Ge", "Si", "Si", "Si", "Ge", "Ge", "Ge", "Si", "Si", "Si", "Ge", "Si", "Si", "Ge", "Si", "Si", "Ge", "Si", "Ge", "Ge", "Si", "Si", "Si", "Ge", "Ge", "Si", "Si", "Si", "Si", "Si", "Ge", "Si", "Si", "Si", "Si", "Si", "Si", "Si", "Si", "Si", "Si", "Si", "Si", "Si", "Si", "Si", "Si", "Si", "Si", "Si", "Si", "Sn", "Si", "Sn", "Si", "Sn", "Si", "Si", "Si", "Si", "Si", "Si", "Sn", "Si", "Si", "Si", "Si", "Si", "Si", "Si", "Si", "Si", "Si", "Si", "Si", "Sn", "Si", "Si", "Si", "Si"], "positions_A": [[7.937, 0.007, 0.664], [1.974, 7.913, 2.057], [2.016, 2.009, 3.358], [7.92, 2.024, 4.75], [0.001, 7.967, 6.176], [2.01, 0.037, 7.569], [2.024, 2.008, 8.941], [0.034, 2.022, 10.313], [7.941, 3.98, 0.64], [1.975, 4.025, 1.994], [1.981, 5.951, 3.392], [0.037, 5.934, 4.812], [0.001, 3.966, 6.172], [2.008, 3.939, 7.505], [2.02, 5.944, 8.935], [7.922, 5.928, 10.313], [3.985, 7.831, 0.737], [5.972, 0.003, 2.078], [5.933, 2.01, 3.358], [4.004, 2.022, 4.74], [3.974, 7.955, 6.093], [5.941, 7.925, 7.567], [5.93, 2.008, 8.942], [3.946, 2.021, 10.309], [3.981, 4.103, 0.714], [5.971, 3.983, 2.008], [5.971, 5.95, 3.419], [3.943, 5.935, 4.742], [3.974, 3.977, 6.092], [5.943, 4.004, 7.503], [5.932, 5.944, 8.937], [4.004, 5.929, 10.309], [7.956, -0.001, 11.716], [2.012, 7.922, 13.058], [2.022, 1.99, 14.396], [7.921, 1.982, 15.78], [7.955, 3.973, 11.726], [2.009, 4.001, 13.026], [2.034, 5.955, 14.387], [0.015, 5.959, 15.714], [3.974, 7.955, 11.649], [5.943, 0.032, 13.044], [5.933, 1.986, 14.392], [4.008, 1.984, 15.783], [3.976, 3.97, 11.666], [5.946, 3.937, 13.017], [5.921, 5.959, 14.355], [3.967, 5.958, 15.778], [-0.004, -0.043, 17.119], [1.98, 7.921, 18.435], [1.876, 2.008, 19.653], [0.059, 2.002, 21.131], [0.143, 7.934, 22.411], [1.935, 7.91, 23.962], [1.874, 1.986, 25.244], [0.035, 2.019, 26.746], [-0.014, 4.007, 17.106], [1.979, 3.994, 18.387], [2.003, 5.925, 19.788], [0.032, 5.938, 21.129], [0.034, 3.986, 22.515], [1.952, 4.009, 23.972], [1.957, 5.96, 25.388], [0.139, 5.956, 26.866], [3.987, 7.946, 17.12], [5.98, 7.921, 18.467], [6.082, 1.98, 19.753], [3.927, 2.0, 21.147], [3.825, 7.84, 22.564], [6.003, 0.067, 23.861], [6.093, 2.115, 25.34], [3.956, 2.011, 26.752], [3.996, 3.972, 17.109], [5.98, 3.993, 18.468], [5.955, 5.957, 19.852], [3.949, 5.928, 21.202], [3.959, 4.059, 22.666], [6.013, 3.923, 23.869], [5.968, 5.862, 25.502], [3.821, 5.952, 26.884], [0.026, 0.007, 28.117], [1.943, 7.947, 29.546], [1.867, 1.984, 30.835], [-0.018, 2.012, 32.231], [0.056, 3.986, 28.151], [1.944, 3.986, 29.585], [1.952, 5.97, 30.923], [-0.014, 5.95, 32.266], [3.947, 7.868, 28.251], [6.005, 7.918, 29.489], [6.079, 1.995, 30.759], [3.989, 2.006, 32.232], [3.922, 4.069, 28.285], [6.006, 4.016, 29.482], [5.998, 5.962, 30.884], [3.986, 5.949, 32.216]]}, "run_times": ["r²SCAN+rVV10 relaxation of a strained layer in VASP, 2 runs (32 atoms): 1,101 to 1,228 s each on 16 vCPUs (AMD EPYC).", "r²SCAN and HSE06 levels of a strained layer in VASP, 2 runs (32 atoms): 667 to 1,566 s each on 16 vCPUs (AMD EPYC, Intel Xeon).", "r²SCAN levels of a strained layer, without and with spin–orbit coupling, in VASP, 2 runs (32 atoms): 463 to 547 s each on 16 vCPUs (AMD EPYC).", "r²SCAN relaxation of the superlattice in VASP (96 atoms): 672 s on 60 vCPUs (AMD EPYC)."]}